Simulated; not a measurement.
{"formula": "CaRuO4", "space_group": "Pbcn", "property": "magnetic ordering temperature, exchange couplings and magnons", "method": {"name": "r²SCAN fit to collinear orders' energies, with a classical Monte Carlo", "program": "The DFT code and UppASD 6.0.2", "known_error": "On insulators in our tests, it came within a quarter of the measured ordering temperature for 8 of 17, and was mostly too high."}, "notes": ["The couplings are from the energies of collinear orders, with the relaxed crystal held. 15 runs were made, in cells of up to 48 atoms. The k-meshes have 32 to 60 points.", "The magnons are from linear spin-wave theory without anisotropy.", "The Curie–Weiss temperature is much rougher than an ordering temperature, and can have the wrong sign where couplings compete.", "A coupling's neighbours are the number of such pairs that an atom of its first site has, on average.", "With the same couplings, quantum spins S would have mean-field and Curie–Weiss temperatures (S + 1)/S times as large as these classical ones.", "The remaining notes are on the crystal's structure and ground state.", "r²SCAN can choose the wrong magnetic order, or give one to a crystal that really has none."], "caution": "The crystal's structure or ground state is in some doubt; see the notes after the results.", "structure": {"cell": {"a": 5.239, "b": 12.071, "c": 4.989}, "sites": [["Ca", "4c", 0, 0.1454, 0.25], ["Ru", "4c", 0, 0.4151, 0.25], ["O", "8d", 0.2172, 0.4659, 0.514], ["O", "8d", 0.1938, 0.3124, 0.0898]], "relaxed_in": "r²SCAN", "starting_structure": "a calculated one from the Open Quantum Materials Database"}, "values": {"neel_temperature_K": 43, "mean_field_temperature_K": 84, "curie_weiss_temperature_K": -145, "model_keeps_the_order": true, "magnon_bandwidth_meV": 28, "fastest_magnon_speed_km_per_s": 13, "slowest_magnon_speed_km_per_s": 2.5, "mean_spins_with_what_they_induce_μB": {"Ru": 2.0}, "chief_couplings": [{"pair": "Ru–Ru", "distance_Å": 3.23, "neighbours": 2, "spins": "opposed", "J_meV": -8.5}, {"pair": "Ru–Ru", "distance_Å": 4.99, "neighbours": 2, "spins": "parallel", "J_meV": -1.8}, {"pair": "Ru–Ru", "distance_Å": 5.24, "neighbours": 2, "spins": "parallel", "J_meV": -1.2}, {"pair": "Ru–Ru", "distance_Å": 5.38, "neighbours": 4, "spins": "opposed", "J_meV": -2.6}, {"pair": "Ru–Ru", "distance_Å": 6.15, "neighbours": 2, "spins": "opposed", "J_meV": -1.0}, {"pair": "Ru–Ru", "distance_Å": 7.23, "neighbours": 2, "spins": "parallel", "J_meV": -0.9}]}, "ground_state": {"method": "r²SCAN", "program": "dft", "energy_above_hull_meV_per_atom": 3, "magnetic_order": "antiferromagnetic"}, "notes_on_the_results": {"notes": ["They are fitted to E = −Σ J e·e over pairs of unit vectors, so a positive J favours parallel spins. There are 7 couplings, out to 7.2 Å, which take in those of longer bonds. Of the couplings, 1 is too small to tell from none, and taken as none. The fit has no separate term for one bond within that reach. The fit misses the energies by 0.52 meV per spin, where those energies span 29 meV per spin. So large a misfit could hide weak couplings that matter, so the results are rough.", "All of one atom's couplings add up to: Ru +21.6 meV. In such a sum each counts as positive where it favours this order. In the model, parallel spins lie 30 meV per spin above this order, with the structure held.", "In the model this order is stable against every small turn, so no spiral, canting or other order lies lower.", "The remaining notes are on the crystal's structure and ground state.", "Without a U, the gap in r²SCAN of a compound with moments on an open d shell can be several times too narrow.", "The ground state leaves out spin–orbit coupling, which is strong on Ru, and can change or remove the moments, and with them the order and any gap."]}, "run_times": {"this_property": ["r²SCAN single point, 15 runs (spin-polarised): from 10 s (24 atoms, 60 k-points) to 67 s (48 atoms, 32 k-points) on 16 vCPUs (AMD EPYC), summing to 5.6 min.", "UppASD, classical Heisenberg Monte Carlo temperature scan with the model's ground state and spin waves (4 spins and 28 couplings per cell, supercells of some thousands of spins): 23 s on 16 vCPUs (AMD EPYC).", "Together these used 96 vCPU-minutes."]}}